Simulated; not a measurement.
{"formula": "C8H10O3", "space_group": "P-1", "property": "relaxed structure and formation energy", "method": {"name": "r²SCAN+rVV10", "program": "dft", "known_error": "On molecular and organic crystals with hydrogen in our tests, none with a Hubbard U, it put 14 formation energies 0.1 eV per atom below their measured enthalpies, and made volumes 5% too small, on average. Its competing phases and elements may have used any of our builds. Put on one zero, their energies agreed within 0.13 meV per atom in nine of ten, but about one magnetic run in fifty ended in another state."}, "notes": ["The hull is built from a list of measured and predicted phases of these elements, in the same method. Most of those were relaxed by a learned potential and then loosely by DFT, which in a few left the potential's cell as it was.", "The formation energy leaves out zero-point energy, which matters with so much hydrogen.", "The cohesive energy is relative to free atoms, and not to free molecules.", "An organic compound can lie far above the hull and still keep, since its bonds change only over high barriers.", "The groups are judged by their atoms' distances, and leave out bonds to metals.", "A label such as C1 counts that element's sites, in the structure's order.", "The formation energy is relative to graphite, H₂ molecules and O₂ molecules.", "Our list of phases has no other structure of this formula, so none was compared.", "In a crystal of molecules, the gap in r²SCAN+rVV10 was typically 35 to 45% narrower than by G₀W₀ in our tests."], "values": {"formation_energy_eV_per_atom": -0.351, "energy_above_hull_meV_per_atom": 168, "cohesive_energy_eV_per_atom": 4.81, "band_gap_eV": 3.51, "gap_is_direct": false, "least_direct_gap_eV": 3.59, "density_g_per_cm3": 1.41, "volume_Å3_per_atom": 8.64, "magnetic_order": "none", "covalent_groups_of_non_metals_per_formula_unit": {"C8H10O3": 1}, "dimensions_of_bonding": 0, "is_polar": false, "nearest_neighbours_Å": {"H–O": 1.01, "C–H": 1.08, "C–O": 1.23, "C–C": 1.36}, "neighbours": {"C1 and C2": "2 H at 1.09 to 1.10 Å (105° apart) and 2 C at 1.48 to 1.52 Å (C–C–C 110 to 114°)", "C3": "2 O at 1.23 and 1.31 Å (123° apart) and 1 C at 1.49 Å", "C4": "3 H at 1.09 Å and 1 C at 1.48 Å", "C5 and C7": "2 C at 1.36 to 1.48 Å and 1 O at 1.37 Å", "C6 and C8": "1 H at 1.08 Å and 2 C at 1.36 to 1.43 Å (C–C–C 107°)", "H1, H2, H3, H4, H5, H6, H7, H8 and H9": "1 C at 1.08 to 1.10 Å", "H10": "1 O at 1.01 Å, facing 1 O at 1.58 Å (O–H···O 176°)", "O1": "1 H at 1.01 Å and 1 C at 1.31 Å", "O2": "1 C at 1.23 Å", "O3": "2 C at 1.37 Å (108° apart)"}, "lowest_mixture_of_other_formulas": [{"formula": "H2O", "space_group": "R-3", "share_of_atoms": 0.429, "formation_energy_eV_per_atom": -1.067, "structure_is_from": "the Materials Project"}, {"formula": "C", "share_of_atoms": 0.333}, {"formula": "CH4", "space_group": "I-43m", "share_of_atoms": 0.238, "formation_energy_eV_per_atom": -0.258, "structure_is_from": "the Materials Project"}], "energy_above_that_mixture_meV_per_atom": 168}, "measured": ["Measured at an unlisted temperature: a = 5.127 Å, b = 8.727 Å, c = 9.962 Å, α = 106.03°, β = 98.72° and γ = 104.06° (Frey et al., Acta Crystallographica E, 2006; COD 2210907). The relaxed volume is 10.1% smaller. In the measured cell, the relaxed fractional coordinates put every atom but H within 0.15 Å of its measured place, and every H within 0.41 Å. A measured place of H is often rough, above all where it was found with X-rays, which hardly see H and put it too near the atom that it is bonded to.", "Measured: volume 9.62 Å³/atom (293 K, diffraction)."], "structure": {"cell": {"a": 4.962, "b": 8.335, "c": 9.622, "alpha": 104.96, "beta": 101.41, "gamma": 101.69}, "sites": [["C", "2i", 0.0148, 0.2355, 0.3942], ["C", "2i", 0.1143, 0.133, 0.2687], ["C", "2i", 0.202, 0.8725, 0.5566], ["C", "2i", 0.2605, 0.7412, 0.0416], ["C", "2i", 0.3224, 0.2502, 0.2236], ["C", "2i", 0.391, 0.538, 0.8242], ["C", "2i", 0.3935, 0.6916, 0.9182], ["C", "2i", 0.425, 0.4246, 0.2671], ["H", "2i", 0.0702, 0.9402, 0.8266], ["H", "2i", 0.0806, 0.6681, 0.6395], ["H", "2i", 0.167, 0.6265, 0.0681], ["H", "2i", 0.1925, 0.3086, 0.4925], ["H", "2i", 0.2071, 0.0363, 0.303], ["H", "2i", 0.0932, 0.804, 0.0138], ["H", "2i", 0.2742, 0.4126, 0.8217], ["H", "2i", 0.3692, 0.5156, 0.3511], ["H", "2i", 0.4204, 0.8304, 0.1411], ["H", "2i", 0.4449, 0.8612, 0.424], ["O", "2i", 0.2859, 0.7837, 0.4471], ["O", "2i", 0.2962, 0.0299, 0.6138], ["O", "2i", 0.4321, 0.1771, 0.1106]], "relaxed_in": "r²SCAN+rVV10", "before_relaxation": {"source": "a measured one from the Crystallography Open Database", "space_group": "P-1", "cell": {"a": 5.127, "b": 8.727, "c": 9.962, "alpha": 106.03, "beta": 98.72, "gamma": 104.06}, "sites": [["C", "2i", 0.0058, 0.2379, 0.3923], ["C", "2i", 0.0986, 0.1423, 0.2657], ["C", "2i", 0.2078, 0.8696, 0.5594], ["C", "2i", 0.2715, 0.7401, 0.0366], ["C", "2i", 0.3086, 0.2573, 0.2221], ["C", "2i", 0.3898, 0.5417, 0.8218], ["C", "2i", 0.4046, 0.6897, 0.9162], ["C", "2i", 0.4248, 0.4243, 0.2679], ["H", "2i", 0.0601, 0.9174, 0.8147], ["H", "2i", 0.0677, 0.6792, 0.6341], ["H", "2i", 0.1404, 0.6433, 0.0411], ["H", "2i", 0.1658, 0.297, 0.4721], ["H", "2i", 0.1765, 0.0608, 0.2917], ["H", "2i", 0.1777, 0.8188, 0.0212], ["H", "2i", 0.2799, 0.4371, 0.8159], ["H", "2i", 0.3913, 0.5022, 0.3429], ["H", "2i", 0.41, 0.7908, 0.1252], ["H", "2i", 0.449, 0.861, 0.429], ["O", "2i", 0.2885, 0.7857, 0.4505], ["O", "2i", 0.3012, 0.0216, 0.6153], ["O", "2i", 0.4103, 0.1846, 0.1091]]}}, "notes_on_the_results": {"notes": ["DFT reaches this structure both by itself and after a learned potential has taken the relaxation's first steps. No distortion of lower symmetry was looked for, except any that an order of spins or orbitals brings, so the crystal may be unstable against one.", "Its volume ends 10% smaller than in the measured structure from which it began. The calculation leaves out thermal and zero-point expansion.", "The strongest bonds, judged by their lengths, form separate C₈H₁₀O₃ groups, and the shortest contact between those is H–O at 1.58 Å. Between atoms other than H it is O–O at 2.59 Å.", "No moments survive from a start with parallel spins.", "The band gap is indirect, from the zone-boundary point k = (0.5, 0, 0) to a point near k = (0.16, −0.16, 0.05). The least direct gap lies at a point near k = (0.27, −0.2, 0.06). Here k is in the reciprocal axes of the conventional cell."]}, "run_times": {"relaxation_and_ground_state": ["The learned potential PET-MAD, first guess at the structure, which DFT may not use (42 atoms): 35 s on 4 vCPUs (AMD EPYC).", "r²SCAN+rVV10 single point, 2 runs (42 atoms, 30 k-points, spin-polarised): 12 to 16 s each on 16 vCPUs (Intel Xeon).", "r²SCAN+rVV10 relaxation, 5 runs (42 atoms): from 9 s (36 k-points, 2 steps) to 35 s (30 k-points, 16 steps) on 16 vCPUs (Intel Xeon), summing to 1.8 min.", "r²SCAN+rVV10 single point with band energies, 3 runs (42 atoms, 36 k-points): from 10 s (bands at 15 k-points) to 20 s (bands at 136 k-points) on 16 vCPUs (Intel Xeon), summing to 42 s.", "Together these used 49 vCPU-minutes."]}}